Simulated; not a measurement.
{"formula": "LuAgSn", "space_group": "P-62m", "property": "surface energy and work function", "of": {"face": "(1 0 -1 0)", "terminations": ["Ag, with Sn at 0.55 Å beneath it as cut", "LuAgSn, with Ag at 1.55 Å beneath it as cut"]}, "method": {"name": "r²SCAN on a slab", "program": "dft", "known_error": "In our r²SCAN tests, work functions were 0.2 eV too low on average and up to 0.7 (37 faces of 16 crystals), and five elements' mean surface energies within 21% of measurement; compounds' are untested."}, "notes": ["The surface stress is rough: in our test on one face of a metal, it went from 0.8 to 1.9 N/m with the mesh and the thickness.", "The cut breaks 12.4 Lu–Ag (3.51 Å), 9.3 Ag–Sn (2.79 to 2.85 Å), 9.3 Lu–Sn (3.09 to 3.14 Å), 6.2 Ag–Ag (3.11 Å) and 6.2 Lu–Lu (3.74 Å) bonds per nm², for the two new faces together.", "The slab's two sides differ, so its energy and stress are their means, and any pair of numbers is in the order of the terminations.", "The slab is bare and stoichiometric. A learned potential (PET-OMat) chose its cut and starting positions, from which r²SCAN relaxed it, with its middle held. A reconstruction may have been missed, and no other thickness was tried.", "The values leave out spin–orbit coupling.", "The remaining notes are on the crystal's structure and ground state.", "A real form can lie above another if it is made at high pressure or temperature. DFT can also misrank two forms, as r²SCAN puts rutile above anatase, and hcp Co above bcc."], "structure": {"cell": {"a": 7.272, "c": 4.426}, "sites": [["Lu", "3f", 0.4312, 0, 0], ["Ag", "3g", 0.7535, 0, 0.5], ["Sn", "1a", 0, 0, 0], ["Sn", "2d", "1/3", "2/3", 0.5]], "relaxed_in": "r²SCAN", "starting_structure": "a calculated one from the Materials Project", "slab": {"atoms": 27, "thickness_A": 18.9, "surface_cell": {"a": 4.43, "b": 7.27, "gamma": 90.0}}}, "values": {"mean_surface_energy_J_per_m2": 1.25, "work_function_eV": [4.32, 3.72], "mean_tensile_surface_stress_averaged_over_directions_N_per_m": 1.1, "outer_atoms_move_out_from_slab_middle_A": [{"Ag": -0.16}, {"Ag": -0.24, "Sn": 0.21, "Lu": -0.14}]}, "ground_state": {"method": "r²SCAN", "program": "dft", "energy_above_hull_meV_per_atom": 15, "magnetic_order": "none"}, "notes_on_the_results": {"notes": ["Another cut of this face gives 1.27 J/m², as the mean of its two sides.", "Another cut of this face gives 1.23 J/m².", "The remaining notes are on the crystal's structure and ground state.", "The crystal lies 15 meV per atom above another structure of this formula, one from the Materials Project in space group P6_3mc."]}, "run_times": {"this_property": ["The learned potential PET-OMat, first guess at the structure, which DFT may not use (9 atoms): 14 s on 4 vCPUs (AMD EPYC).", "The learned potential PET-OMat, screening and relaxations of candidate slabs, 4 runs (at most 112 atoms): from 60 s (1 face) to 8.1 min (11 faces) on 16 vCPUs (AMD EPYC), summing to 12 min.", "r²SCAN relaxation in a fixed cell, 5 runs (cell with vacuum): from 26 s (27 atoms, 25 k-points, 4 steps) to 6.6 min (54 atoms, 25 k-points, 5 steps) on 16 vCPUs, summing to 11 min.", "r²SCAN single point, 6 runs: from 35 s (27 atoms, 64 k-points, cell with vacuum) to 4.8 min (54 atoms, 56 k-points, cell with vacuum) on 16 vCPUs (Intel Xeon), summing to 12 min.", "r²SCAN single point, 3 runs (9 atoms): from 64 s (960 k-points) to 4.5 min (1,176 k-points) on 4 vCPUs (Intel Xeon), summing to 9.8 min.", "Together these used 10 vCPU-hours.", "These runs were for 5 cuts of its faces together."]}}